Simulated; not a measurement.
{"series": "The ions of MoCl2(CO)ₙ, in the gas", "what_changes": "the number of CO ligands, n", "about": "These values are gathered from the members' own records, and the series may have further members that aren't given here. A pair of members is compared in the methods that have both. The methods disagree on it if two put it in opposite orders, each by more than any stated margin, and it's otherwise too close to tell if one is within that margin. Signs are counted likewise. A percentage is null where the mean size is within the margin. Agreement between methods doesn't show that they're right.", "quantities": [{"quantity": "the vertical ionisation energy, in eV", "methods_and_checks": ["Single points in PySCF, in a triple-zeta basis with diffuse functions (quadruple zeta for CCSD(T)), on ωB97X-D3(BJ) structures, with a shared spin–orbit shift and, unless the value is vertical, zero-point energy. A member may never have been made. The check that follows covers only the members that are marked as within it. On 24 measured vertical ionisation energies of transition metals' compounds (d⁰ and d¹⁰ halides and oxides, metallocenes and two carbonyls), ωB97M-V is off by a mean of 0.22 eV (2.3%), which passes the limit of 5% that was set beforehand, as do its trends."], "members": [{"member": "MoCl2", "ωB97M-V": 8.88, "PBE0-D3(BJ)": 8.83, "r²SCAN-D4": 8.67, "B2GP-PLYP-D3(BJ)": 8.73, "CCSD(T)": 8.78}, {"member": "MoCl2(CO)", "note": "The methods disagree on the spin of MoCl2(CO): the triplet is lower in B2GP-PLYP-D3(BJ), by up to 0.05 eV. The relaxed MoCl2(CO) is taken as the quintet in every method.", "ωB97M-V": 8.76, "PBE0-D3(BJ)": 8.73, "r²SCAN-D4": 8.57, "B2GP-PLYP-D3(BJ)": 8.61, "CCSD(T)": 8.64}, {"member": "MoCl2(CO)2", "ωB97M-V": 8.74, "PBE0-D3(BJ)": 8.78, "r²SCAN-D4": 8.69, "B2GP-PLYP-D3(BJ)": 8.65, "CCSD(T)": 8.66}, {"member": "MoCl2(CO)3", "note": "The methods disagree on the spin of MoCl2(CO)3: the triplet is lower in ωB97M-V, by up to 0.08 eV. The relaxed MoCl2(CO)3 is taken as the singlet in every method.", "ωB97M-V": 8.77, "PBE0-D3(BJ)": 8.81, "r²SCAN-D4": 8.75, "B2GP-PLYP-D3(BJ)": 8.84}], "agreement": {"margin": 0.05, "all methods": {"on_each_member's_sign": {"agree": 4, "disagree": 0}, "on_each_pair's_order": {"agree": 1, "disagree": 1, "too_close_to_tell": 4}}, "PBE0-D3(BJ) against ωB97M-V": {"on_each_member's_sign": {"agree": 4, "disagree": 0}, "on_each_pair's_order": {"agree": 1, "disagree": 0, "too_close_to_tell": 5}, "mean_difference": 0.0, "mean_absolute_difference_as_percent_of_the_mean_size": 0.5, "mean_absolute_difference_in_changes_between_members_as_percent_of_their_mean_size": 79.1}, "r²SCAN-D4 against ωB97M-V": {"on_each_member's_sign": {"agree": 4, "disagree": 0}, "on_each_pair's_order": {"agree": 1, "disagree": 1, "too_close_to_tell": 4}, "mean_difference": -0.118, "mean_absolute_difference_as_percent_of_the_mean_size": 1.3, "mean_absolute_difference_in_changes_between_members_as_percent_of_their_mean_size": 165.1}, "B2GP-PLYP-D3(BJ) against ωB97M-V": {"on_each_member's_sign": {"agree": 4, "disagree": 0}, "on_each_pair's_order": {"agree": 2, "disagree": 1, "too_close_to_tell": 3}, "mean_difference": -0.08, "mean_absolute_difference_as_percent_of_the_mean_size": 1.3, "mean_absolute_difference_in_changes_between_members_as_percent_of_their_mean_size": 167.4}, "CCSD(T) against ωB97M-V": {"on_each_member's_sign": {"agree": 3, "disagree": 0}, "on_each_pair's_order": {"agree": 2, "disagree": 0, "too_close_to_tell": 1}, "mean_difference": -0.1, "mean_absolute_difference_as_percent_of_the_mean_size": 1.1, "mean_absolute_difference_in_changes_between_members_as_percent_of_their_mean_size": 28.6}}}, {"quantity": "the adiabatic ionisation energy, in eV", "methods_and_checks": ["Single points in PySCF, in a triple-zeta basis with diffuse functions (quadruple zeta for CCSD(T)), on ωB97X-D3(BJ) structures, with a shared spin–orbit shift and, unless the value is vertical, zero-point energy. A member may never have been made. Each ion has the lowest form that any start reached. Other isomers weren't searched for, and may lie lower. The check that follows covers only the members that are marked as within it. On 23 measured adiabatic ionisation energies of transition metals' compounds (small oxides, carbonyls, Cp compounds and three monofluorides), ωB97M-V is off by a mean of 0.22 eV (2.9%), which passes the limit of 5% that was set beforehand, as do its trends."], "members": [{"member": "MoCl2", "ωB97M-V": 8.69, "PBE0-D3(BJ)": 8.64, "r²SCAN-D4": 8.52, "B2GP-PLYP-D3(BJ)": 8.56, "CCSD(T)": 8.62}, {"member": "MoCl2(CO)", "note": "The methods disagree on the spin of MoCl2(CO): the triplet is lower in B2GP-PLYP-D3(BJ), by up to 0.05 eV. The relaxed MoCl2(CO) is taken as the quintet in every method.", "ωB97M-V": 8.17, "PBE0-D3(BJ)": 8.19, "r²SCAN-D4": 8.14, "B2GP-PLYP-D3(BJ)": 8.08, "CCSD(T)": 8.17}, {"member": "MoCl2(CO)2", "ωB97M-V": 8.3, "PBE0-D3(BJ)": 8.45, "r²SCAN-D4": 8.47, "B2GP-PLYP-D3(BJ)": 8.34, "CCSD(T)": 8.34}, {"member": "MoCl2(CO)3", "note": "The methods disagree on the spin of MoCl2(CO)3: the triplet is lower in ωB97M-V, by up to 0.08 eV. The relaxed MoCl2(CO)3 is taken as the singlet in every method.", "ωB97M-V": 8.02, "PBE0-D3(BJ)": 8.35, "r²SCAN-D4": 8.45, "B2GP-PLYP-D3(BJ)": 8.29}], "agreement": {"margin": 0.05, "all methods": {"on_each_member's_sign": {"agree": 4, "disagree": 0}, "on_each_pair's_order": {"agree": 3, "disagree": 1, "too_close_to_tell": 2}}, "PBE0-D3(BJ) against ωB97M-V": {"on_each_member's_sign": {"agree": 4, "disagree": 0}, "on_each_pair's_order": {"agree": 5, "disagree": 1}, "mean_difference": 0.112, "mean_absolute_difference_as_percent_of_the_mean_size": 1.7, "mean_absolute_difference_in_changes_between_members_as_percent_of_their_mean_size": 59.3}, "r²SCAN-D4 against ωB97M-V": {"on_each_member's_sign": {"agree": 4, "disagree": 0}, "on_each_pair's_order": {"agree": 3, "disagree": 1, "too_close_to_tell": 2}, "mean_difference": 0.1, "mean_absolute_difference_as_percent_of_the_mean_size": 2.4, "mean_absolute_difference_in_changes_between_members_as_percent_of_their_mean_size": 93.5}, "B2GP-PLYP-D3(BJ) against ωB97M-V": {"on_each_member's_sign": {"agree": 4, "disagree": 0}, "on_each_pair's_order": {"agree": 4, "disagree": 1, "too_close_to_tell": 1}, "mean_difference": 0.0225, "mean_absolute_difference_as_percent_of_the_mean_size": 1.6, "mean_absolute_difference_in_changes_between_members_as_percent_of_their_mean_size": 62.1}, "CCSD(T) against ωB97M-V": {"on_each_member's_sign": {"agree": 3, "disagree": 0}, "on_each_pair's_order": {"agree": 3, "disagree": 0}, "mean_difference": -0.01, "mean_absolute_difference_as_percent_of_the_mean_size": 0.4, "mean_absolute_difference_in_changes_between_members_as_percent_of_their_mean_size": 21.2}}}, {"quantity": "the adiabatic electron affinity, in eV", "methods_and_checks": ["Single points in PySCF, in a triple-zeta basis with diffuse functions (quadruple zeta for CCSD(T)), on ωB97X-D3(BJ) structures, with a shared spin–orbit shift and, unless the value is vertical, zero-point energy. A member may never have been made. Each ion has the lowest form that any start reached. Other isomers weren't searched for, and may lie lower. The check that follows covers only the members that are marked as within it. On 36 measured adiabatic electron affinities of transition metals' compounds (mostly oxides and carbonyls, with only two halides), ωB97M-V is off by a mean of 0.20 eV (9.8%), which passes the limit of 12% that was set beforehand, as do its trends."], "members": [{"member": "MoCl2", "ωB97M-V": 2.35, "PBE0-D3(BJ)": 2.38, "r²SCAN-D4": 2.34, "B2GP-PLYP-D3(BJ)": 2.36, "CCSD(T)": 2.45}, {"member": "MoCl2(CO)", "note": "The methods disagree on the spin of MoCl2(CO): the triplet is lower in B2GP-PLYP-D3(BJ), by up to 0.05 eV. The relaxed MoCl2(CO) is taken as the quintet in every method.", "ωB97M-V": 2.39, "PBE0-D3(BJ)": 2.45, "r²SCAN-D4": 2.5, "B2GP-PLYP-D3(BJ)": 2.47, "CCSD(T)": 2.56}, {"member": "MoCl2(CO)2", "ωB97M-V": 2.74, "PBE0-D3(BJ)": 2.82, "r²SCAN-D4": 2.83, "B2GP-PLYP-D3(BJ)": 3.04, "CCSD(T)": 2.97}, {"member": "MoCl2(CO)3", "note": "The methods disagree on the spin of MoCl2(CO)3: the triplet is lower in ωB97M-V, by up to 0.08 eV. The relaxed MoCl2(CO)3 is taken as the singlet in every method.", "ωB97M-V": 3.15, "PBE0-D3(BJ)": 3.27, "r²SCAN-D4": 3.33, "B2GP-PLYP-D3(BJ)": 3.33}], "agreement": {"margin": 0.05, "all methods": {"on_each_member's_sign": {"agree": 4, "disagree": 0}, "on_each_pair's_order": {"agree": 5, "disagree": 0, "too_close_to_tell": 1}}, "PBE0-D3(BJ) against ωB97M-V": {"on_each_member's_sign": {"agree": 4, "disagree": 0}, "on_each_pair's_order": {"agree": 5, "disagree": 0, "too_close_to_tell": 1}, "mean_difference": 0.0725, "mean_absolute_difference_as_percent_of_the_mean_size": 2.7, "mean_absolute_difference_in_changes_between_members_as_percent_of_their_mean_size": 10.5}, "r²SCAN-D4 against ωB97M-V": {"on_each_member's_sign": {"agree": 4, "disagree": 0}, "on_each_pair's_order": {"agree": 5, "disagree": 0, "too_close_to_tell": 1}, "mean_difference": 0.0925, "mean_absolute_difference_as_percent_of_the_mean_size": 3.7, "mean_absolute_difference_in_changes_between_members_as_percent_of_their_mean_size": 21.5}, "B2GP-PLYP-D3(BJ) against ωB97M-V": {"on_each_member's_sign": {"agree": 4, "disagree": 0}, "on_each_pair's_order": {"agree": 5, "disagree": 0, "too_close_to_tell": 1}, "mean_difference": 0.142, "mean_absolute_difference_as_percent_of_the_mean_size": 5.4, "mean_absolute_difference_in_changes_between_members_as_percent_of_their_mean_size": 35.3}, "CCSD(T) against ωB97M-V": {"on_each_member's_sign": {"agree": 3, "disagree": 0}, "on_each_pair's_order": {"agree": 2, "disagree": 0, "too_close_to_tell": 1}, "mean_difference": 0.167, "mean_absolute_difference_as_percent_of_the_mean_size": 6.7, "mean_absolute_difference_in_changes_between_members_as_percent_of_their_mean_size": 33.3}}}, {"quantity": "the peak of the total cross section for ionisation by electrons, in Å²", "methods_and_checks": ["The binary-encounter-Bethe (BEB) model, on PySCF's Hartree–Fock orbitals with its threshold moved to DFT's ionisation energy, or on G₀W₀'s levels from ωB97X-D3(BJ). Both have core potentials beyond Ne. On 1 measured peak cross section of a transition metal's compound, BEB on Hartree–Fock's levels is off by 0.30 Å² (2.0%), but that is too few to judge."], "members": [{"member": "MoCl2", "BEB on Hartree–Fock's levels": 11.1, "BEB on G₀W₀'s levels": 12.7}, {"member": "MoCl2(CO)", "note": "The methods disagree on the spin of MoCl2(CO): the triplet is lower in B2GP-PLYP-D3(BJ), by up to 0.05 eV. The relaxed MoCl2(CO) is taken as the quintet in every method.", "BEB on Hartree–Fock's levels": 13.3, "BEB on G₀W₀'s levels": 15.4}, {"member": "MoCl2(CO)2", "BEB on Hartree–Fock's levels": 15.4, "BEB on G₀W₀'s levels": 17.9}, {"member": "MoCl2(CO)3", "note": "The methods disagree on the spin of MoCl2(CO)3: the triplet is lower in ωB97M-V, by up to 0.08 eV. The relaxed MoCl2(CO)3 is taken as the singlet in every method.", "BEB on Hartree–Fock's levels": 17.7, "BEB on G₀W₀'s levels": 20.8}], "agreement": {"BEB on G₀W₀'s levels against BEB on Hartree–Fock's levels": {"on_each_member's_sign": {"agree": 4, "disagree": 0}, "on_each_pair's_order": {"agree": 6, "disagree": 0}, "mean_difference": 2.32, "mean_absolute_difference_as_percent_of_the_mean_size": 16.2, "mean_absolute_difference_in_changes_between_members_as_percent_of_their_mean_size": 22.4}}}, {"quantity": "the mean static electronic polarisability, in Å³", "methods_and_checks": ["ωB97M-V without its VV10 term, in PySCF, with all electrons in x2c-TZVPPall and diffuse functions. The polarisability is the electronic part alone, from the dipole in small static fields. The check that follows covers only the members that are marked as within it. On 16 measured polarisabilities (of hydrides, halides, three metallocenes and OsO4), ωB97M-V is off by a mean of 0.31 Å³ (3.6%), which passes the limit of 6% that was set beforehand, as do its trends."], "members": [{"member": "MoCl2", "ωB97M-V": 10.7}, {"member": "MoCl2(CO)", "note": "The methods disagree on the spin of MoCl2(CO): the triplet is lower in B2GP-PLYP-D3(BJ), by up to 0.05 eV. The relaxed MoCl2(CO) is taken as the quintet in every method.", "ωB97M-V": 12.9}, {"member": "MoCl2(CO)2", "ωB97M-V": 15.0}, {"member": "MoCl2(CO)3", "note": "The methods disagree on the spin of MoCl2(CO)3: the triplet is lower in ωB97M-V, by up to 0.08 eV. The relaxed MoCl2(CO)3 is taken as the singlet in every method.", "ωB97M-V": 17.5}]}]}